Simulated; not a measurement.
{"formula": "CuGaS2", "space_group": "I-42d", "property": "each d shell's own U and V, and the gap and moments with them", "method": {"name": "linear response for U and V in r²SCAN, starting from the crystal as relaxed in r²SCAN", "program": "dft", "settings": {"element": "Cu"}, "run_in": "r²SCAN+U+V", "as_run": ["Linear response in the DFT code, in r²SCAN, gives this crystal no U. Cu has a full d shell, with every orbital at least 97% filled, and a full shell barely responds to a shift of its levels, so that a U from it would mean nothing."], "in_general": "U, the repulsion within a d shell, and V, that with the ligands' p shells, come from their occupations' response to shifted levels, self-consistently in r²SCAN, on the ground state's structure and magnetic order. A U belongs to its functional and orbitals, here the 2+ ions'. Gaps missed measured ones by 0.4 eV on average in chlorides, bromides and chalcogenides, and 1 in oxides. MnF₂'s is over 3 eV too narrow. The DFT code calculates the states, their responses and each U and V. Our own scripts take means, gaps and orbitals' shares from its outputs, and the middle of any V that it gives only as a range."}, "structure": {"cell": {"a": 5.319, "c": 10.513}, "sites": [["Cu", "4a", 0, 0, 0], ["Ga", "4b", 0, 0, 0.5], ["S", "8d", 0.2501, 0.25, 0.125]], "relaxed_in": "r²SCAN", "starting_structure": "a measured one from the Crystallography Open Database"}, "values": {"mean_U_by_linear_response_in_r²SCAN_in_eV": null, "mean_V_to_the_ligands_by_linear_response_in_r²SCAN_in_eV": null, "band_gap_by_r²SCAN+U+V_in_eV": null, "band_gap_by_r²SCAN+U_with_its_own_U_and_no_V_in_eV": null, "largest_moment_of_an_atom_by_r²SCAN+U+V_in_μB": null}, "notes_on_the_results": {"notes": ["Linear response in the DFT code, in r²SCAN, gives this crystal no U. Cu has a full d shell, with every orbital at least 97% filled, and a full shell barely responds to a shift of its levels, so that a U from it would mean nothing."]}, "run_times": {"this_calculation": ["r²SCAN+U+V ground state (8 atoms, 3×3×3 k-mesh): 4 s on 4 vCPUs (AMD EPYC)."]}}